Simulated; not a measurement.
{"formula": "Sr2BeUS5", "space_group": "Cmc2_1", "property": "magnetic ground state among collinear orders", "method": {"name": "r²SCAN", "program": "dft", "known_error": "On compounds of Ce, Yb and the actinides in our tests, it told rightly whether a magnet has a net moment or is an antiferromagnet in 29 of 41, and gave moments to 30 of 43 that have no magnetic order. Its competing phases and elements may have used any of our builds. Put on one zero, their energies agreed within 0.13 meV per atom in nine of ten, but about one magnetic run in fifty ended in another state."}, "notes": ["The moments are spins alone, and a site's is that within a sphere whose radius is about 0.4 of its atom's shortest bond.", "A label such as S1 counts that element's sites, in the structure's order.", "The values with spin–orbit coupling rest on a further run, with no atom moved and the spins started along c. All the others leave it out. A small change in an actinide's spin doesn't show that the coupling matters little.", "A partly filled 5f shell has several states in r²SCAN, and a calculation can end in one that is up to 0.1 eV per atom above the lowest, with another gap and another ranking of the magnetic orders.", "The moments on uranium are the spins alone, without the orbital moment, which opposes the spin and is usually as large or larger. The real moments on uranium, and their order, may be quite different, or they may vanish.", "r²SCAN puts the filled 5f levels of uranium too high and the empty ones too low, so the real gap may be much wider than r²SCAN's.", "The ground state's band edges weren't searched for again with spin–orbit coupling, so its gap with that may be too wide. The ground state's two gaps alone don't show whether spin–orbit coupling has inverted the bands.", "With spin–orbit coupling a gap in r²SCAN is usually too narrow, unless the bands are inverted, so it needn't be nearer the real one than the gap without."], "caution": "Some of these results are doubtful; see the notes after them.", "values": {"magnetic_order": "antiferromagnetic", "kind_of_order_is_decided_in_this_method": false, "net_moment_μB_per_formula_unit": 0.0, "site_moments_μB": {"U": [1.88, -1.88], "S1": [0.04, -0.04], "S2": [0.03, -0.03], "S4": [0.05, -0.05]}, "with_spin_orbit": {"sizes_of_spin_moments_μB": {"U": 1.74}}, "without_it_on_the_same_k_points": {"sizes_of_spin_moments_μB": {"U": 1.88}}, "list_of_orders": [{"order": "the ground state's order (spins opposed in none of the U–U pairs at 3.98 Å, none at 6.80 Å and all at 8.77 Å)", "energy_meV_per_magnetic_atom": -0.6}, {"order": "spins opposed in none of the U–U pairs at 3.98 Å, half at 6.80 Å and all at 8.77 Å", "energy_meV_per_magnetic_atom": -0.5}, {"order": "spins opposed in none of the U–U pairs at 3.98 Å, all at 6.80 Å and all at 8.77 Å", "energy_meV_per_magnetic_atom": -0.4}, {"order": "parallel spins", "energy_meV_per_magnetic_atom": 0}, {"order": "spins opposed in all of the U–U pairs at 3.98 Å, half at 6.80 Å and half at 8.77 Å", "energy_meV_per_magnetic_atom": 16.7}]}, "structure": {"cell": {"a": 3.984, "b": 17.091, "c": 12.429}, "sites": [["Sr", "4a", 0, 0.1123, 0], ["Sr", "4a", 0, 0.1174, 0.3501], ["Be", "4a", 0, 0.4405, 0.2734], ["U", "4a", 0, 0.194, 0.6608], ["S", "4a", 0, 0.0393, 0.6842], ["S", "4a", 0, 0.3001, 0.0126], ["S", "4a", 0, 0.3165, 0.3131], ["S", "4a", 0, 0.3479, 0.6737], ["S", "4a", 0, 0.4996, 0.4142]], "relaxed_in": "r²SCAN", "starting_structure": "a calculated one from the Alexandria database"}, "ground_state": {"method": "r²SCAN", "program": "dft", "energy_above_hull_meV_per_atom": 57}, "notes_on_the_results": {"notes": ["By their coarse meshes of k-points, the list's energies can be several meV off.", "The magnetic order is undecided, since the lowest states are too close to rank with confidence. One of them has a net moment of 2.0 μB per formula unit, and the values are for another. Spins are parallel out to 7.97 Å, and opposed in all of the U–U pairs at 8.77 Å and in none at 8.83 Å. The spins form (010) layers 1.9 to 6.6 Å apart, two up and two down.", "This is the lowest state found from nine collinear starts. The list's distances and energies, per U, are from rougher runs with fewer k-points, on the structure relaxed from parallel spins. With the full k-points, and relaxed only where that promised a gain, this state lies 0.6 meV per U below parallel spins. Relaxing this order promised next to no gain, so its structure is the one to which the parallel start relaxed. In the rougher runs, an opposed order at −0.4 meV per U has a gap in r²SCAN that is 0.07 eV wider than parallel spins'. The list leaves out further states, from +0.1 up."]}}